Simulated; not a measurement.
{"formula": "W2Pd9Cu", "space_group": "P4/mmm", "property": "altermagnetism and spin splitting", "method": {"name": "r²SCAN", "program": "dft", "known_error": "Its classing of a given order agreed with a second analysis for all 137 antiferromagnets in our tests, so it is as sure as the calculated order and structure."}, "notes": ["The values leave out spin–orbit coupling."], "caution": "The crystal's structure or ground state is in some doubt; see the notes after the results.", "structure": {"cell": {"a": 3.885, "c": 11.669}, "sites": [["W", "2g", 0, 0, 0.3224], ["Pd", "1c", 0.5, 0.5, 0], ["Pd", "2e", 0, 0.5, 0.5], ["Pd", "2h", 0.5, 0.5, 0.3361], ["Pd", "4i", 0, 0.5, 0.1688], ["Cu", "1a", 0, 0, 0]], "relaxed_in": "r²SCAN", "starting_structure": "a calculated one from the Alexandria database"}, "values": {"is_altermagnet": false, "largest_spin_moment_within_a_sphere_μB": 0.36}, "ground_state": {"method": "r²SCAN", "program": "dft", "energy_above_hull_meV_per_atom": 94, "magnetic_order": "antiferromagnetic", "kind_of_order_is_decided_in_this_method": false}, "notes_on_the_results": {"notes": ["In the calculated order, spins are parallel out to 6.88 Å, and opposed in all of the W–W pairs at 7.52 Å and in none at 7.77 Å. The real crystal's pattern can be another.", "It isn't an altermagnet, since a translation takes one spin's atoms to the other's, which makes the two spins' bands the same at every k-point. None of the orders that were searched is one.", "The remaining notes are on the crystal's structure and ground state.", "The magnetic order is undecided, since the lowest states are too close to rank with confidence. DFT often gives a metal weak moments that the real one lacks, so this one's may not be real.", "Spin–orbit coupling takes the ground state's density of states at the Fermi level from 0.62 to 0.76 per eV per atom.", "The moments vanish in a run with spin–orbit coupling, so the magnetic order that is given may exist only without it."]}}